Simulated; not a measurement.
{"formula": "Sc5MgCo4", "space_group": "P4/mmm", "property": "surface energy and work function", "of": {"face": "(1 0 1)", "termination": "Co, with Sc at 0.15 Å and Co at 0.57 Å beneath it as cut"}, "method": {"name": "r²SCAN on a slab", "program": "dft", "known_error": "In our r²SCAN tests on four faces of Fe and Ni, work functions were 0.25 to 1.0 eV too low, and Fe's mean surface energy matched measurement; other magnets' are untested."}, "notes": ["The slab was started in the crystal's magnetic order, and no other was tried at the face.", "The surface stress is rough: in our test on one face of a metal, it went from 0.8 to 1.9 N/m with the mesh and the thickness.", "The moments are sizes, for each element's outermost atoms, however deep those lie. Each is within a sphere whose radius is about 0.4 of its atom's shortest bond, so a change in that bond at the face changes the value by that alone.", "The slab is bare and stoichiometric. A learned potential (PET-OMat) chose its cut and starting positions, from which r²SCAN relaxed it. A reconstruction may have been missed, and no other thickness was tried.", "The remaining notes are on the crystal's structure and ground state.", "r²SCAN puts the magnetic metals Cr, Fe and Co too low in energy beside many of their compounds, so one that has been made can seem unstable, most of all where that element is among its competing phases.", "r²SCAN can give a metal moments that are too large, or that the real one lacks, and can choose the wrong order."], "structure": {"cell": {"a": 3.155, "c": 17.307}, "sites": [["Sc", "1a", 0, 0, 0], ["Sc", "2g", 0, 0, 0.1806], ["Sc", "2g", 0, 0, 0.3601], ["Mg", "1d", 0.5, 0.5, 0.5], ["Co", "2h", 0.5, 0.5, 0.0912], ["Co", "2h", 0.5, 0.5, 0.2761]], "relaxed_in": "r²SCAN", "starting_structure": "a calculated one, made by putting other elements into a structure from the Materials Project or the Crystallography Open Database and relaxing it with the learned potential PET-OMat", "slab": {"atoms": 40, "thickness_A": 12.4, "surface_cell": {"a": 3.16, "b": 17.59, "gamma": 90.0}}}, "values": {"surface_energy_J_per_m2": 1.82, "work_function_eV": 3.65, "tensile_surface_stress_averaged_over_directions_N_per_m": 0.9, "outer_atoms_move_out_from_slab_middle_A": {"Co": -0.16}, "moment_within_spheres_of_topmost_atoms_μB": {"Co": 1.9, "Sc": 0.13}, "their_moment_within_spheres_in_the_crystal_μB": {"Co": 1.17, "Sc": 0.22}}, "ground_state": {"method": "r²SCAN", "program": "dft", "energy_above_hull_meV_per_atom": 3, "magnetic_order": "ferromagnetic"}, "notes_on_the_results": {"notes": ["Relaxing forms new Co–Co bonds of 2.45 Å in place of severed ones.", "The cut breaks 28.8 Sc–Co (2.66 to 2.78 Å), 9.0 Co–Co (3.16 Å), 9.0 Sc–Sc (3.16 Å), 7.2 Sc–Mg (3.29 Å) and 1.8 Mg–Mg (3.16 Å) bonds per nm², for the two new faces together."]}, "run_times": {"this_property": ["The learned potential PET-OMat, first guess at the structure, which DFT may not use (10 atoms): 10 s on 4 vCPUs (AMD EPYC).", "The learned potential PET-OMat, screening and relaxations of candidate slabs, 3 runs (at most 96 atoms): from 39 s (1 face) to 2.8 min (15 faces) on 16 vCPUs (AMD EPYC), summing to 5.4 min.", "r²SCAN relaxation in a fixed cell (10 atoms, 144 k-points, spin-polarised, cell with vacuum, 4 steps): 40 s on 4 vCPUs (AMD EPYC 9R45).", "r²SCAN relaxation in a fixed cell, 3 runs (40 atoms, 36 k-points, spin-polarised, cell with vacuum): from 8.2 min (6 steps) to 15 min (10 steps) on 16 vCPUs (Intel Xeon), summing to 34 min.", "r²SCAN single point, 2 runs (10 atoms, spin-polarised): 95 s (324 k-points, cell with vacuum) and 99 s (1,296 k-points) on 4 vCPUs.", "r²SCAN single point, 5 runs (spin-polarised): from 58 s (10 atoms, 1,512 k-points) to 11 min (40 atoms, 72 k-points, cell with vacuum) on 16 vCPUs (Intel Xeon), summing to 31 min.", "Together these used 19 vCPU-hours.", "These runs were for 4 cuts of its faces together."]}}